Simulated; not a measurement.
{"formula": "B2CS", "space_group": "I-42d", "property": "Seebeck coefficient against doping and temperature", "of": {"carriers": "holes"}, "method": {"name": "Boltzmann equation at a constant relaxation time, on r²SCAN's bands with spin–orbit coupling", "program": "The DFT code and BoltzTraP2 26.3.1", "known_error": "In our only tests with gaps over 1 eV in r²SCAN, on three oxides and TiCoSb, whose gaps reach 2.2 eV, it fell short of all 14 measured coefficients, typically by a third."}, "notes": ["BoltzTraP2 interpolated the bands from 301 k-points that symmetry leaves distinct, and misses further points near the edges by about 2 meV.", "Each mass is that of one parabolic band with as many holes and the same conductivity or Seebeck coefficient.", "The values without an axis are for grains of all orientations side by side.", "While one sign of carrier conducts, the coefficient depends on how the relaxation time changes with energy, and not on its length. The second set of values has scattering in proportion to the density of states, which in doped crystals missed measurements by more, nearly always falling short, and sometimes had the wrong sign.", "Doping only moves the Fermi level in the static crystal's bands, which is crude at 10²¹ per cm³. Phonon drag and polarons are left out, and whether the crystal can be so doped or so heated isn't calculated.", "The remaining notes are on the crystal's structure and ground state.", "The gap in r²SCAN is typically 20 to 30% too narrow, by our tests."], "caution": "Some of these results are doubtful; see the notes after them.", "structure": {"cell": {"a": 4.149, "c": 8.201}, "sites": [["B", "8d", 0.1853, 0.25, 0.125], ["C", "4a", 0, 0, 0], ["S", "4b", 0, 0, 0.5]], "relaxed_in": "r²SCAN", "starting_structure": "a calculated one from the Alexandria database"}, "values": {"net_doping_per_cm3": [1e+18, 1e+19, 1e+20, 1e+21], "seebeck_coefficient_microvolt_per_K": {"300 K": [470, 277, 110, 37], "600 K": [569, 372, 189, 72], "900 K": [633, 436, 246, 104]}, "seebeck_coefficient_with_scattering_by_density_of_states_microvolt_per_K": {"300 K": [387, 206, 69, 16], "600 K": [498, 304, 129, 33], "900 K": [559, 362, 177, 53]}, "seebeck_coefficient_by_axis_microvolt_per_K": {"a": {"300 K": [474, 280, 113, 37], "600 K": [574, 377, 192, 73], "900 K": [637, 440, 250, 105]}, "c": {"300 K": [463, 270, 105, 35], "600 K": [561, 364, 181, 70], "900 K": [624, 427, 238, 102]}}, "conductivity_over_relaxation_time_1e18_per_ohm_m_s": {"300 K": [0.07, 0.7, 6.8, 54], "600 K": [0.066, 0.66, 6.4, 54], "900 K": [0.062, 0.62, 6.0, 54]}, "conductivity_over_relaxation_time_by_axis_1e18_per_ohm_m_s": {"a": {"300 K": [0.066, 0.67, 6.6, 57], "600 K": [0.065, 0.65, 6.4, 56], "900 K": [0.062, 0.62, 6.1, 56]}, "c": {"300 K": [0.077, 0.76, 7.0, 49], "600 K": [0.068, 0.68, 6.4, 49], "900 K": [0.061, 0.61, 5.9, 49]}}, "undoped_seebeck_coefficient_microvolt_per_K": {"900 K": -25}, "undoped_seebeck_coefficient_with_scattering_by_density_of_states_microvolt_per_K": {"900 K": -31}, "undoped_seebeck_coefficient_by_axis_microvolt_per_K": {"a": {"900 K": -227}, "c": {"900 K": 929}}, "undoped_conductivity_over_relaxation_time_1e18_per_ohm_m_s": {"900 K": 0.00045}, "undoped_conductivity_over_relaxation_time_by_axis_1e18_per_ohm_m_s": {"a": {"900 K": 0.00056}, "c": {"900 K": 0.00024}}, "undoped_carriers_of_each_sign_per_cm3": {"900 K": 3500000000000000.0}, "fermi_level_below_the_valence_band_top_eV": {"300 K": [-0.06, 0.0, 0.1, 0.35], "600 K": [-0.2, -0.08, 0.07, 0.34], "900 K": [-0.36, -0.18, 0.02, 0.33]}, "conductivity_mass_in_electron_masses": {"300 K": [0.4, 0.4, 0.42, 0.52], "600 K": [0.43, 0.43, 0.44, 0.52], "900 K": [0.45, 0.46, 0.47, 0.53]}, "seebeck_mass_in_electron_masses": {"300 K": [0.83, 0.84, 0.87, 1.2], "600 K": [0.9, 0.9, 0.94, 1.2], "900 K": [0.98, 0.99, 1.0, 1.3]}, "highest_power_factor_over_relaxation_time_1e10_W_per_m_K2_s": {"300 K": 8.4, "600 K": 28, "900 K": 58}, "doping_at_that_power_factor_per_cm3": {"300 K": 7e+19, "600 K": 1e+21, "900 K": 1e+21}, "seebeck_coefficient_at_that_power_factor_microvolt_per_K": {"300 K": 131, "600 K": 72, "900 K": 104}, "with_a_coefficient_of_at_least_100_microvolt_per_K": {"highest_power_factor_over_relaxation_time_1e10_W_per_m_K2_s": {"600 K": 27}, "doping_at_that_power_factor_per_cm3": {"600 K": 4e+20}, "seebeck_coefficient_at_that_power_factor_microvolt_per_K": {"600 K": 101}}, "gap_of_these_bands_eV": 1.61}, "ground_state": {"method": "r²SCAN", "program": "dft", "energy_above_hull_meV_per_atom": 75, "magnetic_order": "none"}, "notes_on_the_results": {"notes": ["The bands have a gap of 1.61 eV, against a gap of 1.62 eV without spin–orbit coupling.", "Within 0.3 eV of their top, the valence bands have maxima at Γ (one valley) and at Γ (one valley, 0.03 eV lower).", "The undoped values hang on the gap, and the coefficient above all on the assumption that electrons and holes have the same relaxation time. At 900 K they hold only for a perfect crystal, since a real one's defects can outnumber so few carriers. At 300 and 600 K the gap is too wide for the sums to give them.", "The highest power factor is sought among the dopings of 10¹⁷ to 10²¹ per cm³ that give the coefficient the carriers' own sign, and leave the Fermi level within 0.5 eV of the gap. At 600 and 900 K it is still rising at one of those limits. At 600 K its coefficient is under 100 μV/K in size, so the carriers' own conduction of heat would leave a poor thermoelectric."]}, "run_times": {"this_property": ["r²SCAN+SOC single point with band energies, 3 runs (8 atoms, 128 k-points): from 6 s (bands at 66 k-points) to 20 s (bands at 147 k-points) on 16 vCPUs (Intel Xeon), summing to 34 s.", "r²SCAN+SOC single point with band energies (8 atoms, 128 k-points, bands at 6 k-points): 12 s on 4 vCPUs (Intel Xeon).", "BoltzTraP2, band interpolation and Boltzmann transport (8 atoms, 14 bands, 301 irreducible k-points): 26 s on 4 vCPUs (AMD EPYC).", "BoltzTraP2, band interpolation and search for valleys (8 atoms, 14 bands, 301 irreducible k-points): 23 s on 4 vCPUs (AMD EPYC).", "Together these used 13 vCPU-minutes."]}}